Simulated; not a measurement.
{"formula": "PtIn5", "space_group": "P2_1/m", "property": "electric field gradients and quadrupole couplings", "method": {"name": "r²SCAN", "program": "dft", "known_error": "These runs use's own PAW data, which differ from the ground state's."}, "notes": ["The gradients are for atoms at rest. Vzz is the tensor's principal value of largest size. A coupling is the size of eQVzz/h, for the isotope's tabulated quadrupole moment Q (Stone, IAEA, INDC(NDS)-0833, 2021). A site's number counts its element's sites in the structure's order.", "Spin–orbit coupling is left out, which can move the gradients at and beside Pt and In. In our tests it moved some heavy elements' by next to nothing, and Bi's in Bi₂Se₃ by over half.", "We haven't compared a gradient at Pt with measurement, so the known error doesn't cover it."], "caution": "Some of these results are doubtful; see the notes after them.", "structure": {"cell": {"a": 4.218, "b": 8.474, "c": 7.925, "beta": 94.98}, "sites": [["Pt", "2e", 0.268, 0.25, 0.5045], ["In", "2a", 0, 0, 0], ["In", "2e", 0.4023, 0.25, 0.8678], ["In", "2e", 0.7204, 0.25, 0.2587], ["In", "4f", 0.2137, 0.5541, 0.3681]], "relaxed_in": "r²SCAN", "starting_structure": "a calculated one from the Alexandria database"}, "values": {"sites": {"Pt": {"Vzz_1e21_V_per_m2": -7.01, "asymmetry": 0.59, "Vzz_axis": "along b"}, "In1": {"Vzz_1e21_V_per_m2": -11.9, "asymmetry": 0.28, "isotope": "115In", "quadrupole_coupling_size_MHz": 222, "highest_NQR_line_MHz": 36.7}, "In2": {"Vzz_1e21_V_per_m2": -10.0, "asymmetry": 0.54, "isotope": "115In", "quadrupole_coupling_size_MHz": 187, "highest_NQR_line_MHz": 30.4}, "In3": {"Vzz_1e21_V_per_m2": 11.7, "asymmetry": 0.54, "isotope": "115In", "quadrupole_coupling_size_MHz": 218, "highest_NQR_line_MHz": 35.5}, "In4": {"Vzz_1e21_V_per_m2": -5.69, "asymmetry": 0.69, "isotope": "115In", "quadrupole_coupling_size_MHz": 106, "highest_NQR_line_MHz": 17.0}}}, "ground_state": {"method": "r²SCAN", "program": "dft", "energy_above_hull_meV_per_atom": 55, "magnetic_order": "none"}, "notes_on_the_results": {"notes": ["At Pt, a coarser mesh of k-points changes the gradient by 9%.", "By Löwdin's projections in the DFT code, Pt's d orbitals hold 9.08 electrons, and dxy + dx²−y² − (dxz + dyz)/2 − dz² is +0.03, with z along the axis of Vzz. These counts move charge from anions to cations, so they compare only between sites with like neighbours, and to about 0.03 electron. A positive imbalance makes Vzz more positive, but uneven p orbitals, which aren't counted, often outweigh it.", "The gradient at Pt is what is left of large parts that cancel.", "At In1, In2, In3 and In4, a coarser mesh of k-points may change the gradient by up to a quarter, or by 0.04 × 10²¹ V/m² where it is small.", "The remaining notes are on the crystal's structure and ground state.", "Another structure of this formula, one from Alexandria in space group I4/mcm, lies 16 meV per atom below the crystal."]}, "run_times": {"this_property": ["r²SCAN single point with electric field gradients (12 atoms, 660 k-points): 2.6 min on 4 vCPUs (Intel Xeon).", "r²SCAN single point with electric field gradients on a coarser k-mesh as a check (12 atoms, 330 k-points): 46 s on 4 vCPUs (Intel Xeon).", "r²SCAN single point (12 atoms, 320 k-points): 16 s on 16 vCPUs (Intel Xeon).", "Together these used 18 vCPU-minutes."]}}